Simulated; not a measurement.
{"formula": "LaScNi2Al4", "space_group": "Amm2", "property": "orbital make-up of the electronic states", "method": {"name": "r²SCAN, with Löwdin's projections of the states", "program": "our DFT code", "known_error": "In our tests on 61 crystals, our DFT code and VASP agreed within 0.05 eV on a centre and 1 point on a share nine times in ten, but another choice of orbitals often changes a share by 10 to 60% of itself, and typically moves a centre by 0.1 eV, or by 0.3 for an early metal's d and 0.7 for a metal's p."}, "notes": ["Our DFT code projects the states on free atoms' orbitals, made orthogonal by Löwdin's method, and our own script averages over energy, so counts and shares are approximate.", "A shell's centre is the mean energy of the middle 80% of its filled states, over all its element's atoms, and its marks are the means around their 10% and 90% points. Its count includes its share of the bonds, so a formally empty shell has one too.", "Energies are from the Fermi level, and states are counted down to −12 eV, or −17 for La 5d, Sc 3d and Al 3p. A shell may have gaps between its marks, so its centre is a mean and needn't be a level. Weight in a distant band can pull a mark far out, and the centre too.", "Densities of states are of both spins, and are converged to about 5%, except beside narrow peaks and in dips. Those at the Fermi level are averaged over about 0.1 eV, so beside a steep edge they take in its tail.", "The rest of the states lies in shells that aren't named, such as most elements' outer s, or in no orbital, as between the atoms. Most metals' empty p shells aren't projected on, so their neighbours' counts and shares take in part of that weight.", "The d shells of La and Sc are wide enough to take in part of the neighbours' states, so their weight in the filled states and at the Fermi level can be too high.", "The f shell of La is empty in the free atom, so its count is mixed in from other states, and its weight in the filled states and at the Fermi level depends much on the projection."], "structure": {"cell": {"a": 6.927, "b": 4.058, "c": 10.14}, "sites": [["La", "2a", 0, 0, 0], ["Sc", "2b", 0.5, 0, 0.1143], ["Ni", "2a", 0, 0, 0.2761], ["Ni", "2b", 0.5, 0, 0.8461], ["Al", "4c", 0.2081, 0, 0.7164], ["Al", "4c", 0.3135, 0, 0.3928]], "relaxed_in": "r²SCAN", "starting_structure": "a calculated one from the Open Quantum Materials Database"}, "values": {"filled_shells": {"La 5d": {"electrons_per_atom": 2.5, "centre_eV": -2.38, "lower_mark_eV": -5.9, "upper_mark_eV": -0.2}, "La 4f": {"electrons_per_atom": 0.2, "centre_eV": -1.73, "lower_mark_eV": -3.9, "upper_mark_eV": -0.3}, "Sc 3d": {"electrons_per_atom": 1.7, "centre_eV": -1.69, "lower_mark_eV": -4.9, "upper_mark_eV": -0.2}, "Ni 3d": {"electrons_per_atom": 8.9, "centre_eV": -2.22, "lower_mark_eV": -3.2, "upper_mark_eV": -1.3}, "Al 3p": {"electrons_per_atom": 2.3, "centre_eV": -2.95, "lower_mark_eV": -6.9, "upper_mark_eV": -0.5}}, "states_at_the_fermi_level_per_eV_per_atom": 0.62, "mean_states_per_eV_per_atom_in_ranges_from_the_fermi_level": {"−1.5 to 0 eV": 0.66, "−0.3 to 0 eV": 0.66, "0 to 0.3 eV": 0.43, "0 to 1.5 eV": 0.59}, "shares_at_the_fermi_level_percent": {"Al 3p": 34, "La 5d": 21, "Sc 3d": 19, "Ni 3d": 12, "La 4f": 1, "the rest": 12}, "states_at_the_fermi_level_per_eV_per_atom_of_its_element": {"La 5d": 1.06, "La 4f": 0.066, "Sc 3d": 0.96, "Ni 3d": 0.29, "Al 3p": 0.42}}, "ground_state": {"method": "r²SCAN", "program": "our DFT code", "energy_above_hull_meV_per_atom": 71, "magnetic_order": "none"}, "notes_on_the_results": {"notes": ["Within 1.5 eV of the Fermi level the density of states, per eV and atom and averaged over about 0.1 eV, is highest (1.05) at the lower end of that range. Within 1.5 eV of the Fermi level it is lowest (0.28) at +0.60 eV."]}, "run_times": {"this_property": ["Our DFT code, r²SCAN single point with density of states (8 atoms, 500 k-points, 2,890-point k-mesh for the density of states): 37 s on 16 vCPUs (AMD EPYC)."]}}